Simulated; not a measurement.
{"series": "dissociative adsorption, as the face changes (reaction: AlCl₃(g) → AlCl₂* + Cl*; crystal: 4H-SiC; cover of the other sites: H)", "what_changes": "the face", "about": "These values are gathered from the members' own records, and the series may have further members that aren't given here. A pair of members is compared in the methods that have both. The methods disagree on it if two put it in opposite orders, each by more than any stated margin, and it's otherwise too close to tell if one is within that margin. Signs are counted likewise. A percentage is null where the mean size is within the margin. Agreement between methods doesn't show that they're right.", "quantities": [{"quantity": "the adsorption energy, in eV", "methods_and_checks": ["Plane-wave PAW DFT on slabs in the DFT code, with no zero-point terms. A learned potential proposed the structures, r²SCAN+rVV10 converged them, and any other method is a single point on those. This sort of step missed our check against measurements. Against 3 measured activation energies of hydrides' and HCl's sticking on Si(001) and Ge(001), with zero-point terms added and the lowest of our mechanisms for each, r²SCAN+rVV10 was off by 0.33 eV on average (98% of their mean size), and too low in each. On the same structures the error was 0.26 eV (77%) in HSE06-D3(BJ), 0.21 eV (62%) in rev-vdW-DF2, 0.19 eV (57%) in RPBE. An apparent activation energy of sticking is only a rough measure of the saddle's energy from the gas. RPBE has no dispersion term, so can put a state that dispersion binds, as it does a large adsorbed molecule, far too high. The methods' agreement is therefore also counted without it."], "members": [{"member": "(000-1) with bilayer steps, at two neighbouring atoms of a step's edge (bare Si and bare Si)", "note": "Its own record lists a doubt. The program warned of one of its states in RPBE.", "r²SCAN+rVV10": -3.26, "HSE06-D3(BJ)": -3.75, "rev-vdW-DF2": -3.27, "RPBE": -2.21, "ωB97M-V": -3.77}, {"member": "(000-1), at two neighbouring top atoms (bare C and bare C)", "note": "Its own record lists a doubt.", "r²SCAN+rVV10": -3.08, "HSE06-D3(BJ)": -3.58, "rev-vdW-DF2": -3.24, "RPBE": -2.03, "ωB97M-V": -3.64}], "agreement": {"margin": 0.03, "all methods but RPBE": {"on_each_member's_sign": {"agree": 2, "disagree": 0}, "on_each_pair's_order": {"agree": 0, "disagree": 0, "too_close_to_tell": 1}}, "all methods": {"on_each_member's_sign": {"agree": 2, "disagree": 0}, "on_each_pair's_order": {"agree": 0, "disagree": 0, "too_close_to_tell": 1}}, "HSE06-D3(BJ) against r²SCAN+rVV10": {"on_each_member's_sign": {"agree": 2, "disagree": 0}, "on_each_pair's_order": {"agree": 1, "disagree": 0}, "mean_difference": -0.495, "mean_absolute_difference_as_percent_of_the_mean_size": 15.6, "mean_absolute_difference_in_changes_between_members_as_percent_of_their_mean_size": 5.6}, "rev-vdW-DF2 against r²SCAN+rVV10": {"on_each_member's_sign": {"agree": 2, "disagree": 0}, "on_each_pair's_order": {"agree": 0, "disagree": 0, "too_close_to_tell": 1}, "mean_difference": -0.085, "mean_absolute_difference_as_percent_of_the_mean_size": 2.7, "mean_absolute_difference_in_changes_between_members_as_percent_of_their_mean_size": 83.3}, "ωB97M-V against r²SCAN+rVV10": {"on_each_member's_sign": {"agree": 2, "disagree": 0}, "on_each_pair's_order": {"agree": 1, "disagree": 0}, "mean_difference": -0.535, "mean_absolute_difference_as_percent_of_the_mean_size": 16.9, "mean_absolute_difference_in_changes_between_members_as_percent_of_their_mean_size": 27.8}, "RPBE against r²SCAN+rVV10": {"on_each_member's_sign": {"agree": 2, "disagree": 0}, "on_each_pair's_order": {"agree": 1, "disagree": 0}, "mean_difference": 1.05, "mean_absolute_difference_as_percent_of_the_mean_size": 33.1, "mean_absolute_difference_in_changes_between_members_as_percent_of_their_mean_size": 0.0}}}]}